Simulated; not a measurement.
{"formula": "BaMn3(CO3)4", "space_group": "R32", "property": "refractive index and optical absorption", "method": {"name": "r²SCAN+U by independent particles, moved to HSE06's gap, without excitons, local fields, phonons or spin–orbit coupling", "program": "dft", "known_error": "We have no test on magnets, and in our tests on 54 other crystals with direct gaps over 1.2 eV, it missed the refractive index measured below the gap by 3% on average."}, "notes": ["In a magnet one shift for all transitions is crude, and those within an ion's own shell, which colour many such crystals, are missing.", "The onsets share the error of HSE06's gap. We have no test on such salts of divalent manganese, and in our tests on ten ionic halides without moments, to which it gave 4 to 6 eV, HSE06 was 1.1 to 2.6 eV narrower than the measured band gap.", "The remaining notes are on the crystal's structure and ground state.", "In our tests on oxides of divalent Mn or Ni, the gap in r²SCAN with a U was mostly too narrow, by up to 1.8 eV.", "r²SCAN+U can choose the wrong magnetic order, or give one to a crystal that really has none."], "caution": "Some of these results are doubtful; see the notes after them.", "values": {"refractive_index_at_long_wavelengths": 1.71, "electronic_permittivity": 2.93, "refractive_index_at_589_nm": 1.73, "refractive_index_at_589_nm_by_polarisation": {"across c": 1.79, "along c": 1.61}, "birefringence_at_long_wavelengths": 0.171, "birefringence_at_589_nm": 0.182, "abbe_number": 50, "onset_of_direct_absorption_at_1_per_μm_eV": 5.41, "onset_above_band_gap_eV": 0.12, "onset_of_direct_absorption_at_10_per_μm_eV": 6.01, "direct_absorption_at_589_nm_per_μm": 0, "efficiency_of_an_ideal_solar_cell_0.5_μm_thick_by_direct_absorption_percent": 0.0}, "structure": {"cell": {"a": 9.888, "c": 8.388}, "sites": [["Ba", "3a", 0, 0, 0], ["Mn", "9d", 0.5433, 0, 0], ["C", "3b", 0, 0, 0.5], ["C", "9e", 0.4539, 0, 0.5], ["O", "9e", 0.5857, 0, 0.5], ["O", "9e", 0.8693, 0, 0.5], ["O", "18f", 0.0059, 0.2116, 0.1933]], "relaxed_in": "r²SCAN+U (U = 1.7 eV on Mn)", "starting_structure": "a calculated one from the Alexandria database"}, "ground_state": {"method": "r²SCAN+U", "program": "dft", "energy_above_hull_meV_per_atom": 34, "magnetic_order": "antiferromagnetic"}, "notes_on_the_results": {"notes": ["Every transition is moved up by 1.06 eV, which makes the least direct gap 5.35 eV, as in HSE06. The band gap in HSE06 is 5.29 eV, and without phonons nothing is absorbed between the two.", "The transition across r²SCAN+U's least direct gap is weak: its Kane energy 2|p|²/m is 0.08 eV, as a mean over polarisations (0.12 across c and 0.00 along c). The first transition at that point whose mean Kane energy is 1 eV or more lies 2.18 eV higher.", "Some polarisation reaches 1 per μm at 5.37 eV, and at 5.72 eV all of them do, a spread of 0.36 eV. By axis, it is first reached at 5.39 eV across c and 5.61 eV along c.", "Up to 12 eV, the mean ε₂, smoothed, has peaks of 0.74 at 6.3 eV and 3.2 at 8.8 eV.", "The order of its spins splits polarisations that the given structure makes alike, so the spread of the onsets is unsure, and the birefringence may owe something to that order."]}, "run_times": {"this_property": ["HSE06 single point with band energies (40 atoms, 12 k-points, bands at 9 k-points, spin-polarised): 3.1 min on 16 vCPUs (AMD EPYC).", "r²SCAN+U single point with independent-particle optics, 2 runs (40 atoms, 80 k-points, spin-polarised): 3.1 min (1 k-point for the optics, 105 empty bands) and 62 min (148 empty bands) on 16 vCPUs (AMD EPYC).", "Together these used 18 vCPU-hours."]}}